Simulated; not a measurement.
{"formula": "CaCuO2", "space_group": "P4/mmm", "property": "band gap", "method": {"name": "HSE06, without phonons or spin–orbit coupling", "program": "dft", "known_error": "In our tests on nine magnetic oxides of copper, HSE06's gap was always wider than the measured one, by 1.4 eV on average."}, "notes": ["Whether the gap is direct is judged in the zone of the magnetic cell, which is twice as large as the crystal's primitive cell and folds its bands.", "The remaining notes are on the crystal's structure and ground state.", "r²SCAN can choose the wrong magnetic order, or give one to a crystal that really has none."], "caution": "The crystal's structure or ground state is in some doubt; see the notes after the results.", "structure": {"cell": {"a": 3.837, "c": 3.162}, "sites": [["Ca", "1a", 0, 0, 0], ["Cu", "1d", 0.5, 0.5, 0.5], ["O", "2e", 0, 0.5, 0.5]], "relaxed_in": "r²SCAN", "starting_structure": "a guess, made by putting other elements into another crystal's structure, and relaxing or resizing it with learned potentials"}, "values": {"band_gap_eV": 2.37, "gap_type": "indirect", "least_direct_gap_eV": 3.08, "sizes_of_the_largest_moments_within_atomic_spheres_μB": {"Cu": 0.64}}, "measured": ["Measured: band gap 1.5 eV.", "Measured: ordered moment 0.51 μB (for Cu)."], "ground_state": {"method": "r²SCAN", "program": "dft", "energy_above_hull_meV_per_atom": 8, "band_gap_eV": 0.2, "magnetic_order": "antiferromagnetic"}, "notes_on_the_results": {"notes": ["The remaining notes are on the crystal's structure and ground state.", "The crystal's relaxation began in space group Cmme with 8 atoms in the primitive cell, and ended within 0.03 Å of the higher symmetry of space group P4/mmm.", "Learned potentials relaxed some other structures of this formula and put them higher, and DFT didn't calculate them, so one may still be lower."]}, "run_times": {"this_property": ["HSE06 single point with band energies (8 atoms, 5×5×5 k-mesh, bands at 5 k-points, spin-polarised): 27 s on 16 vCPUs (AMD EPYC)."]}}